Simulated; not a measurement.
{"formula": "Ga2SiF6", "space_group": "Pnnm", "property": "spin–orbit splittings at the band edges", "method": {"name": "r²SCAN with spin–orbit coupling", "program": "dft", "known_error": "In our tests on 11 semiconductors with no atom heavier than tellurium, r²SCAN's split-off energies were typically 5% under the measured ones (in Carrier and Wei, arXiv:cond-mat/0403409), while its gaps are usually too narrow, and its spin splittings have had only one test against measurement (Sakano et al., arXiv:1205.3005)."}, "notes": ["The bands, and so the gap, were made self-consistent with spin–orbit coupling, with no atom moved.", "The crystal has an inversion, which with time reversal keeps every level twofold, so no band's spins are split.", "Coordinates of k are in the reciprocal axes of the conventional cell.", "The remaining notes are on the crystal's structure and ground state.", "The gap of a halide in r²SCAN is typically 25 to 35% too narrow, by our tests."], "structure": {"cell": {"a": 7.27, "b": 7.873, "c": 5.353}, "sites": [["Ga", "4g", 0.4263, 0.2182, 0], ["Si", "2a", 0, 0, 0], ["F", "4g", 0.1108, 0.1902, 0], ["F", "8h", 0.1457, 0.9284, 0.2245]], "relaxed_in": "r²SCAN", "starting_structure": "a calculated one from the Alexandria database"}, "values": {"r²SCAN_gap_without_the_coupling_eV": 4.31, "r²SCAN_gap_with_the_coupling_eV": 4.29, "valence_top_at": "zone-boundary point k = (0, 0.5, 0.5)", "conduction_bottom_at": "zone-boundary point k = (0.5, 0, 0.5)", "valence_spin_splitting_meV": 0, "valence_spin_splitting_coefficient_α_eV_Å": 0, "conduction_spin_splitting_meV": 0, "conduction_spin_splitting_coefficient_α_eV_Å": 0}, "ground_state": {"method": "r²SCAN", "program": "dft", "energy_above_hull_meV_per_atom": 104, "magnetic_order": "none"}, "notes_on_the_results": {"notes": ["Without the coupling, neither edge is a threefold level that lies clear of the other bands, so no split-off energy is given.", "The remaining notes are on the crystal's structure and ground state.", "The crystal's relaxation began in space group P2_1/c with 18 atoms in the primitive cell, and ended within 0.03 Å of the higher symmetry of space group Pnnm."]}, "run_times": {"this_property": ["r²SCAN+SOC single point with band energies (18 atoms, 36 k-points, with a search for the band edges over many further k-points): 12 s on 16 vCPUs (AMD EPYC)."]}}